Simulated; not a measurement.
{"formula": "Sr2RhSbO6", "space_group": "P2_1/c", "property": "point defect", "of": {"defect": "W on Sb's site"}, "method": {"name": "r²SCAN supercell at one k-point, searched from several starting structures in PBEsol, relaxed in VASP, given its energies by single points in our DFT code, corrected for its size, and set against HSE06's band edges", "program": "VASP 6.6.1 for the supercells' structures, with our DFT code for their energies, our DFT code for the band edges and the permittivity, and pydefect 0.10.1 for the correction", "known_error": "Twenty donors' levels were 0.15 eV from measured ones on average, but the seven deeper than 0.1 eV were 0.4 off and the worst 1.4; formation energies were 0.5 eV off for Schottky and Frenkel pairs, nearly all in halides, and a like calculation of neutral oxygen vacancies was 0.8 eV off. All those tests but the oxygen vacancies' had VASP's energies for the supercells, and not our DFT code's. The cells weren't relaxed again in our DFT code, which would usually change the energies only slightly."}, "notes": ["Charges from +1 to −1 were calculated, in a supercell of 80 atoms whose images lie 11.2 Å apart. There, at one mean-value k-point, away from Γ, VASP relaxed ten defect structures with PBEsol, and then, with r²SCAN, the best at each charge that the defect held. A relaxation stops, often at its first step in the second functional, once it is predicted to gain under 4 meV more in the first or 8 meV in the second, and that gain is counted. One that runs out of steps may have up to 50 meV left. The size correction (after Kumagai and Oba) uses a static permittivity of 14.4 to 15.7 by axis.", "Only the nearest neighbours are listed, so longer bonds may be left out.", "Spin–orbit coupling is left out, though it is strong in the 5d shell of W, so any level or spin that involves that shell is less sure."], "caution": "The crystal's structure or ground state is in some doubt; see the notes after the results.", "values": {"host_band_gap_eV": 2.03, "stable_charges": [1, 0], "further_charges_may_be_stable": true, "transition_levels": [{"charges": "+1/0", "above_valence_band_eV": 1.93, "below_conduction_band_eV": 0.1, "kind": "shallow donor"}], "formation_energy_with_fermi_level_at_valence_band_top_eV": {"+1": -1.25, "0": 0.68}, "formation_energy_with_fermi_level_in_mid_gap_eV": -0.24, "growth_for_these_energies": {"favours_the_defect": "most", "chemical_potentials_from_elements_at_0_K_eV": {"W": -6.34, "Sb": -2.46}, "in_equilibrium_with": ["the phases into which the crystal would decompose, in its place", "elemental Rh", "solid SrRh₂O₄ (structure by analogy)", "solid Sr₆Sb₂O₁₁ (structure by analogy)", "solid Sr₂Sb₂O₇ from the Materials Project", "solid Sr₃WO₆ from the Materials Project"]}}, "structure": {"cell": {"a": 5.649, "b": 5.61, "c": 9.743, "beta": 125.35}, "sites": [["Sr", "4e", 0.2438, 0.0292, 0.7491], ["Rh", "2a", 0, 0, 0], ["Sb", "2d", 0.5, 0, 0.5], ["O", "4e", 0.1867, 0.2125, 0.464], ["O", "4e", 0.253, 0.7211, 0.464], ["O", "4e", 0.3238, 0.0086, 0.255]], "relaxed_in": "r²SCAN", "starting_structure": "a calculated one from the Alexandria database"}, "ground_state": {"method": "r²SCAN", "program": "our DFT code", "energy_above_hull_meV_per_atom": 19, "magnetic_order": "none"}, "notes_on_the_results": {"notes": ["Aligned by the mean electrostatic potential, HSE06's valence-band top lies 1.05 eV below r²SCAN's, and its conduction-band bottom 0.19 eV above r²SCAN's, whose gap is 0.79 eV with the supercell's settings. These values leave out spin–orbit coupling, which narrows the ground state's gap by 0.04 eV. Unless it is said below, a deep level stays put while those edges move, so its depth changes by that edge's shift.", "The formation energies and levels are from single points in our DFT code with r²SCAN, at the same k-point, on the structures that VASP relaxed: the perfect cell's and the defect's at a charge of +1. The elements' energies are our DFT code's too, as the chemical potentials are. The structures, the spins, the orbitals that decide which states count and the band masses are VASP's. So are r²SCAN's own gap and band edges above.", "The level (+1/0) is shallow: no deeper state of its electron was found by a search that began in PBEsol, and a hydrogen-like model with a calculated band mass of 1.7 free-electron masses binds it by roughly 0.099 eV.", "At a charge of +1, it has 6 O at 1.94 Å, where Sb had 6 O at 1.99 Å.", "These energies put the crystal 19 meV per atom above its competing phases of other formulas, which is within the functional's error, so it is taken as level with them, which narrows the chemical potentials' range or fixes them.", "Where W has a partly filled d or f shell, its levels are less sure, since r²SCAN misplaces such a shell. This method can miss carriers that trap themselves on low-spin Co in its oxides, so it may miss one on Rh here, and a shallow level may in truth be deep. At a charge of −1 the extra electrons spread widely from each of the search's usual starting structures that settled in PBEsol, whose conduction band lies too low. So four distorted starting structures were relaxed again at a k-point where that band lies 0.19 eV higher. None gave a settled structure with those electrons localised in the gap. A DX centre isn't ruled out.", "O₂ is taken as no richer than at 1000 K and 1 bar, and all else is at 0 K. With the Fermi level less than 1.25 eV above the valence-band top its energy is below zero, so it would form until it had pushed the Fermi level back.", "The remaining notes are on the crystal's structure and ground state.", "In our tests on compounds of Rh, Ir, Pd, Pt or Au with oxygen or a halogen, so narrow a gap in r²SCAN was typically 45 to 65% narrower than HSE06's, which may itself be too wide."]}, "run_times": {"this_property": ["Our DFT code, r²SCAN single point (20 atoms, 36 k-points): 11 s on 4 vCPUs (Intel Xeon).", "Our DFT code, HSE06 single point with band energies (20 atoms, 75 k-points, bands at 1 k-point): 3.1 min on 16 vCPUs (Intel Xeon).", "Our DFT code, r²SCAN single point with band energies (20 atoms, 80 k-points, bands at 4 k-points): 16 s on 4 vCPUs (Intel Xeon).", "Our DFT code, r²SCAN DFPT Γ-point phonons, permittivity and Born charges with their ground state (20 atoms, 96 k-points, further k-points of its own for the field's response): 2.6 min on 16 vCPUs (Intel Xeon).", "pydefect, finite-size charge corrections, 9 runs: 2 to 3 s each on 4 vCPUs (AMD EPYC), summing to 24 s.", "Our DFT code, r²SCAN single point, 2 runs (80 atoms, 1 k-point): 68 s and 80 s (charged cell) on 4 vCPUs (Intel Xeon).", "Its runs, timed or not, include those on the perfect crystal, and any on an element, but not those behind its hull of competing phases."]}}